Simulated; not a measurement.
{"subject": "Diffusion of one Ti adatom on bare TiC(100)", "series": ["Adatoms on bare TiC(100), in which the adatom changes", "Ti adatoms on bare faces of compounds and semiconductors, in which the substrate changes"], "substrate": "The cell has Ti₃₆C₃₆ and one adatom, in 9.17 × 9.17 Å at 90°, and is 22.0 Å high. The slab was cut from the bulk crystal, with 4 atomic layers. The lowest 2 are held at the bulk's places. Its lattice constants are r²SCAN+rVV10's. The clean slab was relaxed in each semilocal method, also from one random shake, which found nothing lower by over 0.02 eV.", "method": {"r²SCAN+rVV10": "Plane-wave PAW in the DFT code, with a cutoff of 450 eV (the middle of a smooth one), 4 × 4 k-points shifted off Γ, Gaussian smearing of 0.15 eV extrapolated to zero, and a dipole correction. Spin is collinear, with a free moment. Each site and saddle is converged to 0.03 eV/Å on DFT's own forces, and each saddle's DFT curvature along its path is negative or nearly zero, unless a doubt says otherwise. Forces had an SCF tolerance of 1e-6 eV an atom, which is looser than the default. Each energy had the default, and the program's search for lower electronic states.", "rev-vdW-DF2": "Converged in the same way in the same cell, with a cutoff of 420 eV. Its points began at r²SCAN+rVV10's, and it had no search of its own for other sites or paths.", "RPBE": "Converged in the same way in the same cell, with a cutoff of 420 eV. Its points began at r²SCAN+rVV10's, and it had no search of its own for other sites or paths.", "search": "The learned potential PET-MAD-S v1.6.0 and then PET-OMat-S v1.0.0, corrected to this case's 16 r²SCAN+rVV10 points, proposed the structures. From 6 unlike places it found 2 sites and traced 2 paths between sites. Exchange with the surface's atoms isn't covered. Every energy here is DFT's, but which sites a saddle joins, and the stability of each point in other directions, rest on that corrected potential.", "left_out": "The energies have no zero-point or thermal part, and no spin–orbit coupling. The cell is neutral, and the surface has no defects but those named."}, "known_errors": ["Against 87 measured barriers on flat faces, mostly of metals, r²SCAN+rVV10's median error is 26% (0.08 eV), more often too high than too low, which misses our mark of 20%. Between cases that share an adatom or a substrate and differ by over 0.1 eV, it has the right order in 169 of 186 pairs, with a mean error of 47% of the mean difference. The measurements have errors too, and those of different laboratories sometimes differ severalfold. Only 9 of them aren't on metals (Ge(001), Si(001), TiO2(110), graphene), and there the median error is 31% (0.09 eV), or 26% in PBEsol.", "Against 26 measured adsorption energies of metal atoms, nearly all on metals, r²SCAN+rVV10's median error is 26% (0.53 eV; always guessing the measured median gives 15%), and it binds too strongly in 21. That misses our mark of 10%.", "A harder search from other starts, begun on another potential, was made for 19 random cases of this sort (4 slower ones, on the less symmetric faces above all, had not ended, and may do worse). It changed 1 of 18 barriers by over 0.03 eV (+0.12 eV), and 3 more had a value in only one of the searches. Rearranged structures are only met by chance, and it met one over 0.1 eV below the usual search's lowest in 4 of those cases. In one its lowest site was 0.1 eV (3%) lower.", "Thicker or wider slabs of this sort weren't tried with an adatom."], "meanings": "An adsorption energy is from the clean slab and the free atom, and is negative where the atom binds. A barrier for hopping is the highest saddle on the lowest route that was found from the adatom's lowest site to a copy of it, less that site's energy. A structure counts as rearranged, and not as a site, if an atom of the slab has left its place, or if the adatom lies over 2 Å below where it would touch the slab from above (by covalent radii).", "energies_eV": {"barrier for hopping, in the easiest direction": {"r²SCAN+rVV10": 0.446, "rev-vdW-DF2": 0.453, "RPBE": 0.481}, "adsorption energy": {"r²SCAN+rVV10": -3.756, "rev-vdW-DF2": -4.199, "RPBE": -3.561}}, "agreement_between_methods": ["The barrier for hopping spans 0.035 eV among these 3 methods, or 8% of their mean size.", "The adsorption energy spans 0.638 eV among these 3 methods, or 17% of their mean size.", "They agree on the sign of each energy that more than one of them gives."], "rates_per_second": {"about": "At 25, 100, 250 and 400 °C, for crossing one copy of that saddle from the site that its barrier counts from, by transition-state theory with no tunnelling or recrossing. Every method takes r²SCAN+rVV10's prefactors, which treat the adatom alone, on a held slab, as a quantum harmonic oscillator. The prefactors haven't been checked against measurements, and an error of 0.1 eV in a barrier changes a rate 49-fold at 25 °C and 5.6-fold at 400 °C.", "hopping, in the easiest direction": {"prefactor": "8.1e12, 8.1e12, 8.0e12, 8.0e12 (from vibrations of 4.8, 4.9 and 9.0 THz at the site, and 2.7 and 9.8 THz across the saddle)", "r²SCAN+rVV10": "2.4e5, 7.6e6, 4.0e8, 3.6e9", "rev-vdW-DF2": "1.8e5, 6.1e6, 3.5e8, 3.2e9", "RPBE": "6.0e4, 2.6e6, 1.9e8, 2.0e9", "fastest_over_slowest": "3.9, 3, 2.2, 1.8"}}, "routes_in_r²SCAN+rVV10": {"barrier for hopping, in the easiest direction": "Routes of this height span the whole plane. On the corrected potential one of them has 2 moves, of 1.5 and 1.5 Å, and advances by (0.0, 3.0) Å."}, "sites_and_saddles_in_r²SCAN+rVV10": {"lowest site": {"nearest_neighbours_A": "2 C at 2.08, 2 Ti at 2.52", "height_over_the_clean_slab's_outermost_atom_A": 1.73, "most_displaced_atom_of_the_slab": "C, by 0.27 Å", "adatom's_Bader_charge_e": 1.06, "adatom's_Hirshfeld_moment_muB": 1.45, "cell's_moment_muB": 1.86, "change_in_the_work_function_eV": -1.39, "atoms_around_the_adatom_A": "Ti 0.00 0.00 0.00; C 1.47 0.00 -1.47; C -1.47 0.00 -1.47; Ti 0.00 1.65 -1.91; Ti 0.00 -1.65 -1.91; C 1.53 3.08 -1.74; C 1.53 -3.08 -1.74; C -1.53 3.08 -1.75; C -1.53 -3.08 -1.75; Ti 3.06 1.55 -1.81; Ti 3.06 -1.55 -1.81; Ti -3.06 1.55 -1.81; Ti -3.06 -1.55 -1.81"}, "saddle of the hop": {"energy_over_the_lowest_site_eV": 0.446, "nearest_neighbours_A": "1 C at 1.87, 2 Ti at 2.80", "height_over_the_clean_slab's_outermost_atom_A": 1.88, "most_displaced_atom_of_the_slab": "Ti, by 0.09 Å", "adatom's_Bader_charge_e": 0.86, "adatom's_Hirshfeld_moment_muB": 1.63, "cell's_moment_muB": 1.9, "change_in_the_work_function_eV": -1.47, "adatom's_rough_share_of_the_motion_along_the_path": 0.93, "atoms_around_the_adatom_A": "Ti 0.00 0.00 0.00; C 0.00 -0.49 -1.80; Ti -1.59 1.11 -2.02; Ti 1.59 1.11 -2.02; C 0.00 2.57 -1.81; Ti -1.56 -2.03 -1.98; Ti 1.57 -2.03 -1.98; C -3.07 -0.47 -1.87; C 3.07 -0.47 -1.87; C 0.00 -3.54 -1.88; Ti 0.00 -0.47 -4.11"}, "other site 1": {"energy_over_the_lowest_site_eV": 0.431, "nearest_neighbours_A": "1 C at 1.86, 2 Ti at 3.00, 2 Ti at 3.01", "height_over_the_clean_slab's_outermost_atom_A": 1.91, "most_displaced_atom_of_the_slab": "Ti, by 0.06 Å", "adatom's_Bader_charge_e": 0.83, "adatom's_Hirshfeld_moment_muB": 1.63, "cell's_moment_muB": 1.92, "change_in_the_work_function_eV": -1.5, "atoms_around_the_adatom_A": "Ti 0.00 0.00 0.00; C -0.01 0.00 -1.86; Ti 1.56 1.57 -2.02; Ti 1.56 -1.57 -2.02; Ti -1.58 1.57 -2.02; Ti -1.58 -1.57 -2.02; C 3.05 0.00 -1.88; C -0.01 3.06 -1.88; C -0.01 -3.07 -1.88; C -3.08 0.00 -1.88; Ti -0.01 0.00 -4.13"}}, "clean_surface": {"work_function_eV": {"r²SCAN+rVV10": 4.51, "rev-vdW-DF2": 4.66, "RPBE": 4.27}, "top_layer's_d_band_centre_from_the_Fermi_level_eV": {"r²SCAN+rVV10": {"Ti": 1.91}}}, "free_atom": {"moment_muB": {"r²SCAN+rVV10": 4.0, "rev-vdW-DF2": 3.5, "RPBE": 3.7}, "note": "Each is that method's lowest state, while the real atom has 2 unpaired electrons (by ASE's table)."}, "run_times": ["r²SCAN+rVV10 relaxation of a clean slab (72 atoms): 227 s on 16 vCPUs (AMD EPYC).", "search for sites and paths on the learned potential PET-MAD-S v1.6.0 (73 atoms): 96 s on 8 vCPUs (AMD EPYC).", "r²SCAN+rVV10 single points that steer the search in the DFT code, 3 runs (73 atoms): 125 to 254 s each on 16 vCPUs (AMD EPYC, AMD EPYC 9755, Intel Xeon 6975P-C).", "search for sites and paths on the learned potential PET-OMat-S v1.0.0, corrected to the DFT points so far, 4 runs (73 atoms): 101 to 206 s each on 8 vCPUs (AMD EPYC).", "r²SCAN+rVV10 points that settle a minimum, and its search for lower states, in the DFT code, 2 runs (73 atoms): 347 to 546 s each on 16 vCPUs (Intel Xeon, Intel Xeon 6975P-C).", "r²SCAN+rVV10 points that settle a saddle, and its search for lower states, in the DFT code (73 atoms): 1,053 s on 16 vCPUs (Intel Xeon).", "r²SCAN+rVV10 single point of a clean slab, with the search for lower states, in the DFT code (72 atoms): 916 s on 16 vCPUs (Intel Xeon).", "r²SCAN+rVV10 states of a free atom in the DFT code (1 atoms): 146 s on 8 vCPUs (AMD EPYC).", "r²SCAN+rVV10 single points for the adatom's vibrations in the DFT code, 2 runs (73 atoms): 680 to 684 s each on 16 vCPUs (AMD EPYC 9755).", "rev-vdW-DF2 relaxation of a clean slab, 2 runs (72 atoms): 14 to 147 s each on 16 vCPUs (AMD EPYC).", "rev-vdW-DF2 single point of a clean slab, with the search for lower states, in the DFT code (72 atoms): 226 s on 16 vCPUs (Intel Xeon).", "rev-vdW-DF2 states of a free atom in the DFT code (1 atoms): 72 s on 8 vCPUs (AMD EPYC).", "rev-vdW-DF2 points that settle a minimum, and its search for lower states, in the DFT code (73 atoms): 250 s on 16 vCPUs (AMD EPYC).", "rev-vdW-DF2 points that settle a saddle, and its search for lower states, in the DFT code (73 atoms): 517 s on 16 vCPUs (Intel Xeon).", "RPBE relaxation of a clean slab, 2 runs (72 atoms): 15 to 129 s each on 16 vCPUs (AMD EPYC).", "RPBE single point of a clean slab, with the search for lower states, in the DFT code (72 atoms): 181 s on 16 vCPUs (Intel Xeon).", "RPBE states of a free atom in the DFT code (1 atoms): 65 s on 8 vCPUs (AMD EPYC).", "RPBE points that settle a minimum, and its search for lower states, in the DFT code (73 atoms): 483 s on 16 vCPUs (Intel Xeon).", "RPBE points that settle a saddle, and its search for lower states, in the DFT code (73 atoms): 464 s on 16 vCPUs (Intel Xeon)."]}